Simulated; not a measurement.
{"material": "amorphous Mg₁O₀.₇₃N₀.₁₈ on InAlAs₂", "family": "amorphous insulators on silicon, germanium and other cubic channels", "design": {"channel": "InAlAs2", "host": "Mg", "guest": null, "share": 0.3, "nitrogen": 0.2}, "what": "one periodic stack of amorphous Mg₁O₀.₇₃N₀.₁₈ and InAlAs₂(001), with two interfaces", "formula": "Al24In24Mg98As40N20O80", "method": "A stack is periodic, with two abrupt interfaces on InAlAs₂(001), and has no native oxide, interlayer, hydrogen or fixed charge. Both of the channel's faces end in Al and In. The insulator has just enough extra anions to take the electrons of the faces' cut bonds. The channel is an unstrained, ordered cell of eight atoms, and not a random alloy. The insulator was melted and quenched between the faces by the learned potential PET-MAD, with every mass set to 25 u, under restraints that keep the channel whole, its back bonds free of anions, the anions apart and the film unpolarised. Then r²SCAN relaxed it for up to about eight steps at one k-point, with the channel's inner planes held, and lined up the two sides by the potentials at their atoms. The insulator's edges are medians over 6 cells of the glass alone, which PET-MAD quenched and r²SCAN relaxed. They are from PBE0 with 1/ε∞ of exact exchange, in one snapshot of PET-MAD's zero-point and 300 K vibrations. The channel's edges are HSE06's at r²SCAN's lattice, with the valence edge raised as spin–orbit coupling raises r²SCAN's. The code is our DFT code, but for the channel's lattice and spin–orbit shift and the glass's ε∞, which are VASP's.", "check_against_measurements": {"summary": "This method failed its check, against internal photoemission from one group on 12 channels and photoemission from seven groups on silicon. Between channels, a change in the insulator's conduction edge over the channel's valence edge was 0.68 eV off (root mean square), where 0.5 was allowed and predicting no change gives 0.70. A change of insulator was 0.69 eV off for electrons, against 0.64, and 0.87 for holes, against 0.92. Without silica, both were about twice as far off as predicting no change. Against internal photoemission, the conduction edges of insulators other than silica lay 0.5 eV too low on silicon, on average, and 0.5 eV too high on germanium. Barriers for holes were 0.7 eV too high on average, and Al₂O₃'s and HfO₂'s on silicon 0.9 to 2.3 eV too high. Nine of the alloy channels weren't compared, SiGe among them. The channel's gap, which the barrier for electrons subtracts, is unchecked, as are the density, the permittivity and the bonds.", "properties": {}}, "caveats": ["The potential feels no long-range field, and it sets where the ions near the interface end up, and so the interface's dipole. Melting eight pairs again in r²SCAN moved their mean barriers by up to 0.7 eV, and the standard errors leave that out.", "A stack has a gap if r²SCAN gives it over 0.3 eV at its one k-point. The others are averaged in, and the mean is unsound if they are the majority.", "By our own rule, a cell is partly crystallised if its cations' strongest Bragg peak is over half a perfect crystal's. Glassy ones have 0.15 to 0.4 of it, and some lie between.", "The hybrid's gaps of these glasses can miss those of real films by about 2 eV either way. Silica's is 9.9 eV against a measured 8.9 (Afanas'ev and Stesmans, 2000)."], "this_stack": {"electron_barrier_ev": 0.649, "hole_barrier_ev": 1.808, "r2scan_gap_at_one_k_point_ev": 1.567}, "mean_of_all_stacks": {"electron_barrier_ev": 0.876, "hole_barrier_ev": 1.582, "percent_with_a_gap": 100.0}, "partly_crystallised": false, "strongest_bragg_peak_of_the_cations": 0.156, "mean_atom_of_the_channel_faces": {"bonds_to_insulator_anions": 1.875, "bonds_to_insulator_cations": 0.375, "bonds_along_the_face": 0.0, "share_with_under_four_bonds": 0.125}, "largest_force_left_ev_angstrom": 0.771, "quench_ps": 13.8, "structure_from_learned_potential": {"lattice_angstrom": [[11.771, 0.0, 0.0], [0.0, 11.771, 0.0], [0.0, 0.0, 34.865]], "sites_fractional": [["Al", 0.9859, 0.9904, 0.4277], ["In", 0.2722, 0.28, 0.4165], ["Al", 0.9992, 0.5197, 0.4206], ["In", 0.2052, 0.6987, 0.4124], ["Al", 0.4781, 0.9958, 0.4272], ["In", 0.8072, 0.3001, 0.4199], ["Al", 0.4952, 0.4887, 0.4206], ["In", 0.7815, 0.7954, 0.4161], ["As", 0.111, 0.3818, 0.3795], ["As", 0.3879, 0.1263, 0.3795], ["As", 0.1123, 0.8795, 0.382], ["As", 0.3881, 0.6252, 0.3793], ["As", 0.6284, 0.3756, 0.3814], ["As", 0.8987, 0.1319, 0.3807], ["As", 0.6011, 0.8759, 0.3821], ["As", 0.8824, 0.6364, 0.377], ["Al", 0.0052, 0.2524, 0.3366], ["In", 0.2499, 0.0008, 0.3382], ["Al", 0.0027, 0.7567, 0.3367], ["In", 0.2514, 0.5002, 0.3364], ["Al", 0.5064, 0.2508, 0.3384], ["In", 0.7487, 0.0049, 0.3399], ["Al", 0.5002, 0.7514, 0.3372], ["In", 0.7507, 0.5045, 0.3367], ["As", 0.1142, 0.125, 0.2954], ["As", 0.3858, 0.375, 0.2954], ["As", 0.1142, 0.625, 0.2954], ["As", 0.3858, 0.875, 0.2954], ["As", 0.6142, 0.125, 0.2954], ["As", 0.8858, 0.375, 0.2954], ["As", 0.6142, 0.625, 0.2954], ["As", 0.8858, 0.875, 0.2954], ["Al", 0.0, 0.0, 0.2532], ["In", 0.25, 0.25, 0.2532], ["Al", 0.0, 0.5, 0.2532], ["In", 0.25, 0.75, 0.2532], ["Al", 0.5, 0.0, 0.2532], ["In", 0.75, 0.25, 0.2532], ["Al", 0.5, 0.5, 0.2532], ["In", 0.75, 0.75, 0.2532], ["As", 0.1142, 0.375, 0.211], ["As", 0.3858, 0.125, 0.211], ["As", 0.1142, 0.875, 0.211], ["As", 0.3858, 0.625, 0.211], ["As", 0.6142, 0.375, 0.211], ["As", 0.8858, 0.125, 0.211], ["As", 0.6142, 0.875, 0.211], ["As", 0.8858, 0.625, 0.211], ["Al", 0.0, 0.25, 0.1688], ["In", 0.25, 0.0, 0.1688], ["Al", 0.0, 0.75, 0.1688], ["In", 0.25, 0.5, 0.1688], ["Al", 0.5, 0.25, 0.1688], ["In", 0.75, 0.0, 0.1688], ["Al", 0.5, 0.75, 0.1688], ["In", 0.75, 0.5, 0.1688], ["As", 0.1142, 0.125, 0.1266], ["As", 0.3858, 0.375, 0.1266], ["As", 0.1142, 0.625, 0.1266], ["As", 0.3858, 0.875, 0.1266], ["As", 0.6142, 0.125, 0.1266], ["As", 0.8858, 0.375, 0.1266], ["As", 0.6142, 0.625, 0.1266], ["As", 0.8858, 0.875, 0.1266], ["Al", 0.0031, 0.0009, 0.0854], ["In", 0.2556, 0.2451, 0.0814], ["Al", 0.0034, 0.4975, 0.0846], ["In", 0.2526, 0.7496, 0.0827], ["Al", 0.505, 0.9995, 0.0801], ["In", 0.7542, 0.2457, 0.0816], ["Al", 0.5008, 0.4965, 0.0843], ["In", 0.7487, 0.7551, 0.0828], ["As", 0.1103, 0.3694, 0.0415], ["As", 0.3984, 0.1293, 0.0335], ["As", 0.1234, 0.8905, 0.0425], ["As", 0.386, 0.6162, 0.0408], ["As", 0.613, 0.3734, 0.0404], ["As", 0.9041, 0.1238, 0.0398], ["As", 0.6233, 0.8806, 0.0356], ["As", 0.9022, 0.6346, 0.0446], ["Al", 0.0311, 0.2304, 0.9922], ["In", 0.2347, 0.0268, 0.994], ["Al", 0.0121, 0.7654, 0.9998], ["In", 0.258, 0.4751, 0.9987], ["Al", 0.4928, 0.2787, 0.9873], ["In", 0.8055, 0.9807, 0.9942], ["Al", 0.522, 0.722, 0.9984], ["In", 0.7464, 0.5235, 0.0098], ["O", 0.7344, 0.2449, 0.5612], ["Mg", 0.3109, 0.099, 0.5546], ["Mg", 0.7322, 0.8611, 0.6248], ["O", 0.4406, 0.9401, 0.8204], ["Mg", 0.2843, 0.3661, 0.5826], ["Mg", 0.7845, 0.7601, 0.7006], ["Mg", 0.4954, 0.1826, 0.8931], ["Mg", 0.6576, 0.5745, 0.5008], ["Mg", 0.6963, 0.6046, 0.7833], ["O", 0.4478, 0.1215, 0.6986], ["Mg", 0.2095, 0.9536, 0.7043], ["Mg", 0.4736, 0.417, 0.9236], ["Mg", 0.5668, 0.2255, 0.568], ["O", 0.5301, 0.726, 0.8731], ["Mg", 0.0681, 0.7789, 0.5762], ["O", 0.3215, 0.8591, 0.6727], ["Mg", 0.2415, 0.0555, 0.4699], ["Mg", 0.3918, 0.534, 0.6368], ["Mg", 0.8767, 0.1683, 0.9118], ["Mg", 0.2986, 0.3466, 0.8617], ["Mg", 0.5082, 0.8122, 0.6648], ["Mg", 0.7419, 0.0493, 0.4652], ["Mg", 0.8462, 0.8619, 0.5024], ["O", 0.0617, 0.6341, 0.7607], ["Mg", 0.5115, 0.4545, 0.734], ["O", 0.1159, 0.7988, 0.7063], ["Mg", 0.4915, 0.8356, 0.9169], ["O", 0.2042, 0.5061, 0.8249], ["N", 0.184, 0.0011, 0.8596], ["O", 0.0042, 0.8358, 0.5246], ["Mg", 0.9409, 0.3126, 0.6441], ["O", 0.6326, 0.6403, 0.9806], ["Mg", 0.2852, 0.614, 0.8637], ["Mg", 0.0703, 0.3224, 0.7481], ["O", 0.9197, 0.4217, 0.8247], ["Mg", 0.6216, 0.5723, 0.6758], ["N", 0.0155, 0.6685, 0.6224], ["O", 0.798, 0.2152, 0.7829], ["Mg", 0.5594, 0.3644, 0.6384], ["Mg", 0.2063, 0.2922, 0.9319], ["Mg", 0.0458, 0.1601, 0.686], ["O", 0.6289, 0.4872, 0.9031], ["O", 0.9539, 0.2682, 0.9525], ["N", 0.27, 0.0351, 0.7565], ["Mg", 0.0447, 0.7998, 0.7589], ["Mg", 0.2951, 0.4246, 0.7827], ["N", 0.5354, 0.62, 0.5428], ["Mg", 0.1677, 0.1097, 0.6179], ["Mg", 0.5439, 0.5536, 0.8618], ["O", 0.4811, 0.0982, 0.5474], ["O", 0.776, 0.0189, 0.6041], ["O", 0.8216, 0.324, 0.8926], ["O", 0.0309, 0.3143, 0.5123], ["Mg", 0.9499, 0.4558, 0.5036], ["Mg", 0.4142, 0.3255, 0.4884], ["O", 0.9856, 0.8411, 0.885], ["Mg", 0.0081, 0.9683, 0.8502], ["Mg", 0.6792, 0.0899, 0.6434], ["O", 0.6706, 0.7266, 0.6594], ["O", 0.5523, 0.3325, 0.5208], ["Mg", 0.7262, 0.3662, 0.7798], ["Mg", 0.6359, 0.7753, 0.5381], ["Mg", 0.2187, 0.6311, 0.7868], ["O", 0.9427, 0.3788, 0.5943], ["Mg", 0.1505, 0.8611, 0.8973], ["O", 0.1706, 0.4531, 0.9469], ["Mg", 0.5505, 0.0028, 0.5089], ["Mg", 0.5688, 0.9928, 0.8562], ["Mg", 0.4451, 0.0872, 0.6455], ["Mg", 0.8348, 0.8482, 0.7976], ["Mg", 0.8525, 0.6443, 0.5427], ["Mg", 0.914, 0.69, 0.8727], ["Mg", 0.2966, 0.179, 0.7106], ["N", 0.864, 0.8834, 0.6634], ["Mg", 0.9614, 0.1826, 0.4903], ["Mg", 0.6228, 0.0757, 0.9411], ["O", 0.2761, 0.699, 0.5057], ["O", 0.4666, 0.6793, 0.6243], ["Mg", 0.0527, 0.0593, 0.7717], ["Mg", 0.4513, 0.0962, 0.8026], ["Mg", 0.185, 0.6387, 0.6238], ["O", 0.9486, 0.1229, 0.8614], ["Mg", 0.6161, 0.8809, 0.7705], ["O", 0.6126, 0.5851, 0.7312], ["O", 0.1197, 0.7012, 0.9739], ["O", 0.5811, 0.0525, 0.4564], ["O", 0.3976, 0.4821, 0.8755], ["Mg", 0.2549, 0.8866, 0.6213], ["Mg", 0.1956, 0.3054, 0.5152], ["Mg", 0.2675, 0.7688, 0.9569], ["O", 0.39, 0.3782, 0.9712], ["O", 0.3347, 0.2209, 0.8993], ["O", 0.2799, 0.2172, 0.4746], ["O", 0.8033, 0.4837, 0.9544], ["Mg", 0.3135, 0.041, 0.9021], ["Mg", 0.239, 0.2021, 0.7828], ["O", 0.4753, 0.4562, 0.6788], ["N", 0.8587, 0.9248, 0.4472], ["O", 0.992, 0.9153, 0.7938], ["N", 0.5677, 0.1659, 0.8387], ["O", 0.2456, 0.754, 0.5872], ["O", 0.2233, 0.7066, 0.9042], ["O", 0.7189, 0.9726, 0.5178], ["O", 0.7557, 0.718, 0.5016], ["O", 0.1572, 0.1752, 0.9718], ["Mg", 0.6905, 0.7614, 0.8512], ["Mg", 0.2069, 0.561, 0.5384], ["O", 0.8849, 0.6216, 0.6917], ["O", 0.6381, 0.4586, 0.8205], ["Mg", 0.0678, 0.9897, 0.5233], ["O", 0.9645, 0.0715, 0.7239], ["Mg", 0.8284, 0.9815, 0.7091], ["Mg", 0.707, 0.3579, 0.9318], ["O", 0.7717, 0.7354, 0.901], ["Mg", 0.7924, 0.0869, 0.5549], ["N", 0.5724, 0.2524, 0.9425], ["O", 0.5629, 0.9507, 0.634], ["Mg", 0.4799, 0.4562, 0.551], ["Mg", 0.8408, 0.6389, 0.6357], ["O", 0.0654, 0.0588, 0.4643], ["O", 0.002, 0.1622, 0.6301], ["O", 0.2418, 0.9325, 0.9418], ["Mg", 0.0495, 0.6335, 0.702], ["Mg", 0.2715, 0.9271, 0.8159], ["Mg", 0.4336, 0.9818, 0.7324], ["O", 0.3708, 0.9457, 0.4577], ["N", 0.3503, 0.5722, 0.7495], ["O", 0.1959, 0.0988, 0.6743], ["Mg", 0.8523, 0.2001, 0.7295], ["Mg", 0.0315, 0.5182, 0.5888], ["O", 0.4818, 0.8619, 0.5402], ["Mg", 0.6932, 0.1016, 0.805], ["O", 0.5619, 0.1995, 0.6253], ["N", 0.826, 0.6838, 0.8188], ["N", 0.1988, 0.2206, 0.5704], ["Mg", 0.2897, 0.7197, 0.7028], ["O", 0.2336, 0.9856, 0.521], ["N", 0.7859, 0.0287, 0.9357], ["N", 0.0743, 0.2152, 0.7948], ["O", 0.4961, 0.8283, 0.724], ["O", 0.5686, 0.0463, 0.763], ["Mg", 0.2955, 0.4654, 0.7062], ["Mg", 0.4499, 0.7793, 0.8277], ["Mg", 0.9217, 0.2483, 0.8228], ["Mg", 0.9234, 0.5624, 0.792], ["O", 0.9538, 0.1004, 0.5399], ["Mg", 0.7797, 0.3991, 0.5824], ["N", 0.9538, 0.3209, 0.7015], ["O", 0.2502, 0.5869, 0.671], ["O", 0.1388, 0.3169, 0.878], ["Mg", 0.9356, 0.4153, 0.9278], ["O", 0.8083, 0.4914, 0.7589], ["Mg", 0.7097, 0.6121, 0.9322], ["O", 0.2011, 0.5045, 0.5933], ["Mg", 0.8572, 0.8708, 0.9223], ["Mg", 0.4856, 0.9697, 0.584], ["O", 0.4024, 0.3845, 0.4353], ["N", 0.4951, 0.0048, 0.9075], ["Mg", 0.333, 0.8578, 0.5066], ["Mg", 0.4079, 0.717, 0.5711], ["N", 0.3215, 0.4376, 0.522], ["O", 0.7828, 0.4729, 0.5256], ["O", 0.7008, 0.9285, 0.8234], ["O", 0.437, 0.4053, 0.6017], ["Mg", 0.1145, 0.5996, 0.9299], ["Mg", 0.0163, 0.818, 0.6553], ["Mg", 0.8587, 0.4666, 0.7089], ["Mg", 0.9304, 0.0077, 0.6245], ["O", 0.5783, 0.3179, 0.7556], ["Mg", 0.7747, 0.4423, 0.858], ["O", 0.771, 0.8616, 0.7449], ["O", 0.9053, 0.4315, 0.4461], ["O", 0.7484, 0.7302, 0.5827], ["Mg", 0.5292, 0.3167, 0.8142], ["O", 0.9079, 0.8387, 0.9751], ["Mg", 0.1136, 0.1659, 0.856], ["O", 0.577, 0.7263, 0.7958], ["O", 0.0869, 0.9267, 0.6143], ["O", 0.4319, 0.7663, 0.9621], ["N", 0.2402, 0.3265, 0.735], ["O", 0.3364, 0.0242, 0.6061], ["Mg", 0.4064, 0.5905, 0.4962], ["Mg", 0.0638, 0.4451, 0.8539], ["N", 0.6995, 0.4868, 0.6279], ["Mg", 0.0215, 0.2416, 0.5676], ["N", 0.087, 0.6198, 0.4451], ["O", 0.288, 0.7464, 0.8195], ["Mg", 0.4901, 0.6818, 0.7507], ["Mg", 0.5886, 0.1706, 0.726], ["Mg", 0.6185, 0.6262, 0.5998], ["O", 0.5409, 0.561, 0.4607], ["O", 0.7313, 0.125, 0.6972], ["O", 0.3594, 0.2919, 0.8104], ["Mg", 0.0811, 0.7027, 0.4955], ["O", 0.798, 0.2107, 0.474], ["O", 0.9936, 0.5491, 0.8937], ["N", 0.023, 0.5895, 0.5349], ["Mg", 0.7155, 0.3157, 0.5113]]}, "structure_after_r2scan": {"lattice_angstrom": [[11.771, 0.0, 0.0], [0.0, 11.771, 0.0], [0.0, 0.0, 34.865]], "sites_fractional": [["Al", 0.976, 0.987, 0.4286], ["In", 0.2659, 0.2761, 0.4168], ["Al", 0.9969, 0.5191, 0.4232], ["In", 0.2015, 0.6996, 0.4148], ["Al", 0.4681, 0.9928, 0.4277], ["In", 0.8028, 0.3005, 0.4216], ["Al", 0.4887, 0.4842, 0.4216], ["In", 0.7744, 0.7937, 0.415], ["As", 0.1059, 0.3806, 0.3808], ["As", 0.3837, 0.1252, 0.3799], ["As", 0.1077, 0.8781, 0.3833], ["As", 0.3838, 0.6249, 0.381], ["As", 0.6243, 0.3734, 0.3825], ["As", 0.8936, 0.132, 0.3819], ["As", 0.5941, 0.8744, 0.3825], ["As", 0.8807, 0.6344, 0.3782], ["Al", 0.0026, 0.2506, 0.337], ["In", 0.2472, 0.9984, 0.3383], ["Al", 0.0007, 0.754, 0.337], ["In", 0.249, 0.4985, 0.3373], ["Al", 0.5044, 0.2493, 0.3385], ["In", 0.7457, 0.0028, 0.3402], ["Al", 0.4966, 0.7481, 0.3372], ["In", 0.7487, 0.502, 0.3372], ["As", 0.1142, 0.125, 0.2954], ["As", 0.3858, 0.375, 0.2954], ["As", 0.1142, 0.625, 0.2954], ["As", 0.3858, 0.875, 0.2954], ["As", 0.6142, 0.125, 0.2954], ["As", 0.8858, 0.375, 0.2954], ["As", 0.6142, 0.625, 0.2954], ["As", 0.8858, 0.875, 0.2954], ["Al", 0.0, 0.0, 0.2532], ["In", 0.25, 0.25, 0.2532], ["Al", 0.0, 0.5, 0.2532], ["In", 0.25, 0.75, 0.2532], ["Al", 0.5, 0.0, 0.2532], ["In", 0.75, 0.25, 0.2532], ["Al", 0.5, 0.5, 0.2532], ["In", 0.75, 0.75, 0.2532], ["As", 0.1142, 0.375, 0.211], ["As", 0.3858, 0.125, 0.211], ["As", 0.1142, 0.875, 0.211], ["As", 0.3858, 0.625, 0.211], ["As", 0.6142, 0.375, 0.211], ["As", 0.8858, 0.125, 0.211], ["As", 0.6142, 0.875, 0.211], ["As", 0.8858, 0.625, 0.211], ["Al", 0.0, 0.25, 0.1688], ["In", 0.25, 0.0, 0.1688], ["Al", 0.0, 0.75, 0.1688], ["In", 0.25, 0.5, 0.1688], ["Al", 0.5, 0.25, 0.1688], ["In", 0.75, 0.0, 0.1688], ["Al", 0.5, 0.75, 0.1688], ["In", 0.75, 0.5, 0.1688], ["As", 0.1142, 0.125, 0.1266], ["As", 0.3858, 0.375, 0.1266], ["As", 0.1142, 0.625, 0.1266], ["As", 0.3858, 0.875, 0.1266], ["As", 0.6142, 0.125, 0.1266], ["As", 0.8858, 0.375, 0.1266], ["As", 0.6142, 0.625, 0.1266], ["As", 0.8858, 0.875, 0.1266], ["Al", 0.0052, 0.9981, 0.0849], ["In", 0.258, 0.2414, 0.0813], ["Al", 0.0049, 0.4951, 0.0848], ["In", 0.2547, 0.7467, 0.0837], ["Al", 0.5063, 0.9963, 0.0806], ["In", 0.7581, 0.2421, 0.0832], ["Al", 0.5022, 0.494, 0.0848], ["In", 0.7498, 0.7529, 0.083], ["As", 0.1095, 0.3647, 0.0416], ["As", 0.3993, 0.1216, 0.0352], ["As", 0.1224, 0.8797, 0.0431], ["As", 0.3852, 0.6128, 0.0424], ["As", 0.6152, 0.3645, 0.0438], ["As", 0.9013, 0.12, 0.04], ["As", 0.622, 0.8747, 0.0359], ["As", 0.9, 0.6284, 0.0454], ["Al", 0.0322, 0.2209, 0.9942], ["In", 0.2376, 0.0132, 0.996], ["Al", 0.0117, 0.752, 0.0007], ["In", 0.2643, 0.4653, 0.001], ["Al", 0.5033, 0.269, 0.9908], ["In", 0.8035, 0.9709, 0.9957], ["Al", 0.5205, 0.7134, 0.9996], ["In", 0.7425, 0.5147, 0.0121], ["O", 0.7157, 0.2378, 0.5638], ["Mg", 0.2944, 0.0933, 0.5544], ["Mg", 0.7124, 0.8476, 0.6259], ["O", 0.422, 0.927, 0.8245], ["Mg", 0.2721, 0.3552, 0.5805], ["Mg", 0.7704, 0.7477, 0.7021], ["Mg", 0.4872, 0.1714, 0.8956], ["Mg", 0.6507, 0.5656, 0.5021], ["Mg", 0.6792, 0.5902, 0.7836], ["O", 0.4155, 0.111, 0.6999], ["Mg", 0.1686, 0.9663, 0.7031], ["Mg", 0.3971, 0.3805, 0.9264], ["Mg", 0.5446, 0.22, 0.5702], ["O", 0.5195, 0.7116, 0.8726], ["Mg", 0.0553, 0.7678, 0.5772], ["O", 0.2931, 0.8946, 0.6725], ["Mg", 0.2291, 0.0476, 0.47], ["Mg", 0.3716, 0.5088, 0.6314], ["Mg", 0.8697, 0.1566, 0.9107], ["Mg", 0.2807, 0.3302, 0.8599], ["Mg", 0.4956, 0.7848, 0.6628], ["Mg", 0.7304, 0.0465, 0.4645], ["Mg", 0.8279, 0.859, 0.5035], ["O", 0.0573, 0.6284, 0.7641], ["Mg", 0.4891, 0.4318, 0.7356], ["O", 0.0948, 0.8025, 0.7068], ["Mg", 0.4792, 0.8197, 0.9167], ["O", 0.1958, 0.4809, 0.8278], ["N", 0.1714, 0.9876, 0.8624], ["O", 0.9847, 0.8294, 0.5268], ["Mg", 0.9025, 0.3049, 0.6441], ["O", 0.6331, 0.6326, 0.983], ["Mg", 0.2787, 0.5968, 0.8643], ["Mg", 0.0502, 0.3107, 0.748], ["O", 0.9114, 0.4118, 0.8266], ["Mg", 0.5992, 0.5547, 0.6765], ["N", 0.0011, 0.6617, 0.6228], ["O", 0.7851, 0.2045, 0.7848], ["Mg", 0.5402, 0.3423, 0.6406], ["Mg", 0.1661, 0.2742, 0.931], ["Mg", 0.0172, 0.1608, 0.6849], ["O", 0.6514, 0.4887, 0.897], ["O", 0.9829, 0.2679, 0.9497], ["N", 0.2267, 0.9951, 0.7595], ["Mg", 0.0582, 0.7968, 0.7628], ["Mg", 0.2793, 0.3938, 0.7837], ["N", 0.5271, 0.6064, 0.5451], ["Mg", 0.1402, 0.1064, 0.6169], ["Mg", 0.5341, 0.5329, 0.8634], ["O", 0.4649, 0.0928, 0.5469], ["O", 0.7524, 0.0057, 0.6045], ["O", 0.8107, 0.3091, 0.8943], ["O", 0.0145, 0.3072, 0.5135], ["Mg", 0.9358, 0.4485, 0.5057], ["Mg", 0.4006, 0.3165, 0.4887], ["O", 0.9791, 0.8242, 0.8869], ["Mg", 0.9951, 0.9505, 0.8513], ["Mg", 0.6567, 0.0731, 0.6445], ["O", 0.6527, 0.71, 0.6624], ["O", 0.539, 0.3229, 0.5204], ["Mg", 0.7071, 0.353, 0.7779], ["Mg", 0.6201, 0.7611, 0.5407], ["Mg", 0.2151, 0.6052, 0.7881], ["O", 0.9269, 0.3762, 0.5956], ["Mg", 0.1427, 0.8454, 0.8989], ["O", 0.213, 0.4405, 0.9427], ["Mg", 0.5404, 0.998, 0.5094], ["Mg", 0.5511, 0.9779, 0.8577], ["Mg", 0.4162, 0.0521, 0.6491], ["Mg", 0.8228, 0.8281, 0.7976], ["Mg", 0.8404, 0.6372, 0.5465], ["Mg", 0.9047, 0.675, 0.8752], ["Mg", 0.2802, 0.2018, 0.6994], ["N", 0.843, 0.8704, 0.6639], ["Mg", 0.948, 0.1748, 0.4912], ["Mg", 0.6181, 0.061, 0.9421], ["O", 0.2907, 0.6925, 0.5155], ["O", 0.4469, 0.6578, 0.625], ["Mg", 0.0329, 0.0431, 0.7714], ["Mg", 0.4406, 0.0807, 0.8034], ["Mg", 0.1711, 0.635, 0.629], ["O", 0.9292, 0.1065, 0.8587], ["Mg", 0.6049, 0.8755, 0.7751], ["O", 0.5959, 0.5596, 0.7317], ["O", 0.118, 0.6794, 0.9761], ["O", 0.5694, 0.0496, 0.4575], ["O", 0.3886, 0.4626, 0.8755], ["Mg", 0.2325, 0.8882, 0.6204], ["Mg", 0.1788, 0.298, 0.5143], ["Mg", 0.2636, 0.7537, 0.9584], ["O", 0.4066, 0.3765, 0.9816], ["O", 0.3309, 0.2305, 0.9041], ["O", 0.267, 0.2098, 0.475], ["O", 0.7901, 0.4656, 0.9575], ["Mg", 0.3033, 0.0229, 0.9036], ["Mg", 0.222, 0.1734, 0.7766], ["O", 0.4422, 0.4396, 0.6786], ["N", 0.8494, 0.9205, 0.4486], ["O", 0.9754, 0.9001, 0.7956], ["N", 0.5575, 0.1495, 0.8404], ["O", 0.2288, 0.7483, 0.5919], ["O", 0.2207, 0.6924, 0.9055], ["O", 0.707, 0.972, 0.518], ["O", 0.746, 0.711, 0.5058], ["O", 0.1569, 0.1592, 0.9759], ["Mg", 0.6827, 0.7462, 0.8551], ["Mg", 0.1967, 0.5578, 0.5365], ["O", 0.8779, 0.6161, 0.6939], ["O", 0.6219, 0.4394, 0.8191], ["Mg", 0.0526, 0.9827, 0.5238], ["O", 0.9466, 0.0613, 0.723], ["Mg", 0.8118, 0.9679, 0.7098], ["Mg", 0.6857, 0.3528, 0.9297], ["O", 0.7657, 0.7281, 0.9043], ["Mg", 0.7754, 0.0806, 0.5562], ["N", 0.5687, 0.2336, 0.945], ["O", 0.5423, 0.9294, 0.6353], ["Mg", 0.4688, 0.4441, 0.5504], ["Mg", 0.8294, 0.6363, 0.6375], ["O", 0.0529, 0.0529, 0.4665], ["O", 0.9706, 0.1562, 0.6296], ["O", 0.2357, 0.9166, 0.9439], ["Mg", 0.0462, 0.6305, 0.7052], ["Mg", 0.2543, 0.913, 0.8169], ["Mg", 0.3897, 0.9572, 0.7297], ["O", 0.3616, 0.9403, 0.4586], ["N", 0.3511, 0.5308, 0.7582], ["O", 0.1688, 0.1105, 0.6729], ["Mg", 0.8292, 0.1874, 0.73], ["Mg", 0.024, 0.5104, 0.5914], ["O", 0.475, 0.8554, 0.5417], ["Mg", 0.7038, 0.0938, 0.817], ["O", 0.5373, 0.1767, 0.6277], ["N", 0.8097, 0.6677, 0.8218], ["N", 0.1787, 0.2138, 0.5706], ["Mg", 0.2708, 0.7505, 0.7002], ["O", 0.2195, 0.9763, 0.5215], ["N", 0.7843, 0.0192, 0.9373], ["N", 0.0615, 0.1997, 0.7935], ["O", 0.4301, 0.7842, 0.7171], ["O", 0.5258, 0.014, 0.7595], ["Mg", 0.2778, 0.4698, 0.7096], ["Mg", 0.4371, 0.7638, 0.8268], ["Mg", 0.9142, 0.2408, 0.8214], ["Mg", 0.9114, 0.5527, 0.7935], ["O", 0.9374, 0.0934, 0.5412], ["Mg", 0.7624, 0.3924, 0.583], ["N", 0.928, 0.3108, 0.7021], ["O", 0.2091, 0.601, 0.6825], ["O", 0.1223, 0.2939, 0.8764], ["Mg", 0.9147, 0.4038, 0.9277], ["O", 0.7972, 0.4795, 0.7608], ["Mg", 0.7066, 0.601, 0.9338], ["O", 0.2087, 0.498, 0.6013], ["Mg", 0.8535, 0.8597, 0.9244], ["Mg", 0.4727, 0.9667, 0.584], ["O", 0.3937, 0.382, 0.437], ["N", 0.4842, 0.9919, 0.9102], ["Mg", 0.3271, 0.8539, 0.5075], ["Mg", 0.3863, 0.7053, 0.5694], ["N", 0.3068, 0.428, 0.5237], ["O", 0.7711, 0.4641, 0.5278], ["O", 0.6901, 0.9175, 0.8258], ["O", 0.4307, 0.3787, 0.5995], ["Mg", 0.1196, 0.5787, 0.9311], ["Mg", 0.9974, 0.8099, 0.6563], ["Mg", 0.8431, 0.4621, 0.7097], ["Mg", 0.9075, 0.9976, 0.6245], ["O", 0.5612, 0.2936, 0.7554], ["Mg", 0.7623, 0.4301, 0.8574], ["O", 0.7511, 0.8502, 0.7463], ["O", 0.8996, 0.4328, 0.4484], ["O", 0.7342, 0.7133, 0.587], ["Mg", 0.5151, 0.2985, 0.8141], ["O", 0.9091, 0.8308, 0.9772], ["Mg", 0.0998, 0.1474, 0.8519], ["O", 0.56, 0.7194, 0.7921], ["O", 0.066, 0.9248, 0.6158], ["O", 0.4284, 0.753, 0.9633], ["N", 0.2177, 0.3184, 0.7338], ["O", 0.32, 0.0168, 0.6041], ["Mg", 0.4037, 0.5821, 0.4973], ["Mg", 0.0532, 0.4304, 0.8555], ["N", 0.6803, 0.4658, 0.6312], ["Mg", 0.0016, 0.2375, 0.5681], ["N", 0.0885, 0.6149, 0.449], ["O", 0.2749, 0.7272, 0.8204], ["Mg", 0.4688, 0.6567, 0.7501], ["Mg", 0.5618, 0.1443, 0.7269], ["Mg", 0.6024, 0.6069, 0.6008], ["O", 0.5349, 0.5538, 0.4623], ["O", 0.7082, 0.1062, 0.699], ["O", 0.3433, 0.2555, 0.8094], ["Mg", 0.0417, 0.6973, 0.496], ["O", 0.7871, 0.2071, 0.4749], ["O", 0.9904, 0.533, 0.8974], ["N", 0.0135, 0.5816, 0.5375], ["Mg", 0.701, 0.3051, 0.5124]]}, "definitions": "The barrier for holes is the channel's valence edge less the insulator's, and that for electrons is the insulator's conduction edge less the channel's. By our own rule, the glass's valence edge passes over one filled level for every 20 anions, which in oxides usually puts it 0.2 to 0.7 eV under the highest, and with nitrogen can put it further. Its conduction edge passes over up to as many empty levels that are spread over fewer than ten atoms.", "run_times": ["r²SCAN and HSE06 on the channel's crystal in our DFT code (8 atoms): 322 s on 16 vCPUs (Intel Xeon).", "melt, quench and vibrations of the glass with PET-MAD, 6 runs (136 atoms): 2,658 to 3,147 s each on 4 vCPUs (AMD EPYC).", "r²SCAN relaxation of the glass in our DFT code, 6 runs (136 atoms): 67 to 724 s each on 16 vCPUs (AMD EPYC, Intel Xeon).", "levels of the glass in our DFT code, once with HSE06 and twice with dielectric-dependent PBE0, 6 runs (136 atoms): 313 to 885 s each on 16 vCPUs (AMD EPYC, Intel Xeon).", "melt and quench of the insulator on the channel with PET-MAD, 10 runs (286 atoms): 652 to 2,555 s each on 16 vCPUs (AMD EPYC, Intel Xeon).", "r²SCAN relaxation of the stack in our DFT code, 10 runs (286 atoms): 319 to 867 s each on 16 vCPUs (AMD EPYC, Intel Xeon)."]}